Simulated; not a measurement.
{"formula": "LaMgCuP2", "space_group": "P3m1", "property": "lattice thermal conductivity", "of": {"temperature_K": 600}, "method": {"name": "the phonons' Boltzmann equation with three-phonon, four-phonon and isotope scattering, and wave-like tunnelling between branches, on forces from r²SCAN", "program": "The DFT code, phono3py 4.13 and FourPhonon 1.3, with our own scripts for the force constants", "known_error": "In our tests near 300 K, some in PBEsol, crystals that were too anharmonic for this method or had imaginary modes came out at 0.3 to 4 times the measured value."}, "notes": ["The crystal is taken as perfectly ordered, and any mixing of its elements on one kind of site, as in a solid solution, would usually lower the conductivity, and greatly if their masses differ widely.", "An element's sites are numbered in the order in which the structure lists them.", "Wavevectors q are in the reciprocal axes of the conventional cell."], "caution": "Some of these results are doubtful; see the notes after them.", "values": {"conductivity_W_per_m_K": null}, "structure": {"cell": {"a": 4.147, "c": 6.924}, "sites": [["La", "1a", 0, 0, 0], ["Mg", "1b", "1/3", "2/3", 0.4027], ["Cu", "1c", "2/3", "1/3", 0.6588], ["P", "1b", "1/3", "2/3", 0.7597], ["P", "1c", "2/3", "1/3", 0.2787]], "relaxed_in": "r²SCAN", "starting_structure": "a guess, made by putting other elements into another crystal's structure, and relaxing or resizing it with learned potentials"}, "ground_state": {"method": "r²SCAN", "program": "dft", "energy_above_hull_meV_per_atom": 0, "magnetic_order": "none"}, "notes_on_the_results": {"notes": ["The conductivity isn't settled, since at 600 K the calculated widths of its phonons are on average 9.8% of their frequencies, and we trust this perturbation theory only up to 8%. Without four-phonon scattering, whose calculated rates are unsure once they are so high, the mean width would be 3.9%. The fitted force constants give no imaginary phonon.", "The solution itself came to 0.95 W/(m K), as a mean over directions. That and the figures below may be far off, and count as no values. In our tests, crystals that were too anharmonic mostly came out at 0.4 to 0.9 times their measured conductivities, but CuI at 4 times. The force constants were fitted to the forces in 166 randomly displaced supercells, with Born charges found by perturbation theory with r²SCAN.", "By direction, the solution came to 1.14 W/(m K) in the plane of a and b, and 0.56 along c.", "The heat capacity is 1.96 MJ/(m³ K). In displacements as large as classical thermal motion's, the cubic forces are 26% of the harmonic ones. The strongest bonds set that figure, which says little of a loosely held atom. Over all the modes, most of which carry little heat, the phonons' widths are on average 9.8% of their frequencies, and would be 3.9% without four-phonon scattering. Four-phonon collisions make 35% of the scattering of those that carry the heat.", "Half of the heat is carried by phonons below 63 cm⁻¹, and nine tenths below 210, in a spectrum that reaches 405. Half is carried by free paths of over 3.7 nm, in modes that hold 1.9% of the heat capacity. Half is carried by phonons that are faster than 2.5 km/s, and half by those that live longer than 1.6 ps. These medians follow whichever modes still carry the heat, so more scattering can raise them. Those figures are of the mean over directions. In the worst one, half of the heat is carried by modes that hold 0.42% of the heat capacity, and the carriers' velocities have a median component that way of 1.8 km/s, and their lifetimes a median of 2.5 ps. In the best, those are 1.4%, 1.8 km/s and 1.4 ps.", "By frequency, in steps of 50 cm⁻¹ from zero, the shares of the heat are 36, 26, 12, 15, 3, 2 and 5%, with 2% above 350. By branch, counted from the lowest at each wavevector, the first 6 carry 20, 24, 17, 2, 1 and 5%, and the other 9 together 32%.", "These are the 8 modes with the largest shares of the heat on this mesh of 2,601 wavevectors, each with its number of equivalent wavevectors, its frequency, speed and lifetime, and their joint share: branch 3 at q = (1/17, 0, 0), ×6, 30 cm⁻¹, 5.4 km/s, 8.2 ps, 5.0%; branch 1 at q = (1/17, 0, 1/9), ×6, 23 cm⁻¹, 2.9 km/s, 19 ps, 2.9%; branch 1 at q = (1/17, 1/17, 0), ×6, 28 cm⁻¹, 2.9 km/s, 16 ps, 2.0%; branch 1 at q = (1/17, 0, 0), ×6, 17 cm⁻¹, 3.1 km/s, 9.4 ps, 1.9%; branch 3 at q = (0, 1/17, 1/9), ×6, 40 cm⁻¹, 4.9 km/s, 4.2 ps, 1.8%; branch 2 at q = (1/17, 0, 0), ×6, 18 cm⁻¹, 3.2 km/s, 8.0 ps, 1.8%; branch 1 at q = (2/17, 1/17, 0), ×12, 42 cm⁻¹, 2.7 km/s, 7.4 ps, 1.5%; branch 3 at q = (1/17, 1/17, 0), ×6, 50 cm⁻¹, 4.8 km/s, 3.9 ps, 1.4%. The modes nearest Γ also stand for the longer waves that the mesh misses, so their shares, and those of the lowest frequencies, depend on the mesh. The four-phonon rates are sampled at random, so the lifetime and share of a mode that is scattered mostly that way can be far off.", "It would be 83% higher without four-phonon scattering, 1% higher with one isotope of each element, and the same by relaxation times, which treat every collision as resisting the flow. The rise without four-phonon scattering is more than those collisions' share suggests, partly since it rests on modes with little other scattering, which are sampled coarsely. Tunnelling between modes gives 17% of it, or 0.16 W/(m K), which is left out of the shares of the heat above. Our own correction for the longest sound waves, which phono3py's mesh samples poorly, gives 7% of the conductivity. In grains of 100 nm, whose walls scatter every phonon, it is 0.87 W/(m K), or 92% as much. That includes 0.16 W/(m K) of tunnelling, which was calculated again with the walls' scattering added to the modes' widths. Of the heat in those grains, tunnelling aside, half is carried below 71 cm⁻¹ and nine tenths below 247, and the lowest three branches carry 57%. With tunnelling, the conductivity within such a grain is 1.05 W/(m K) along a, 1.05 along b and 0.51 along c. Tunnelling isn't calculated again for the mean values without four-phonon scattering and with one isotope of each element, but is held at 0.16 W/(m K).", "By the fitted force constants, the lowest optical mode at Γ is 96 cm⁻¹, moving the atoms mostly perpendicular to c, with 72% of its kinetic energy on Cu and 27% on La; and the lowest mode of the waves that double the cell, at A, is 52 cm⁻¹, moving the atoms mostly perpendicular to c, with 66% of its kinetic energy on La, 17% on P (12% on P1) and 13% on Cu. A mode can be low because its atoms are heavy, so these shares needn't show which atom is held most loosely.", "At 600 K its phonons are strongly damped. Heat then also shifts their frequencies, which is left out, and can change the value by a third or more.", "A separate calculation of its harmonic spectrum, by frozen waves, found no imaginary mode at its own wavevectors.", "The remaining notes are on the crystal's structure and ground state.", "At its size, the gap in r²SCAN is typically 20 to 40% too narrow, by our tests, and can be under half the real one."]}, "run_times": {"this_property": ["Drawing of randomly displaced supercells: 2 s on 4 vCPUs (AMD EPYC).", "r²SCAN single point, 160 runs: from 8 s (20 atoms, 2×2×2 k-mesh) to 26 s (30 atoms, 12 k-points) on 4 vCPUs (AMD EPYC), summing to 45 min.", "r²SCAN single point, 10 runs (30 atoms): from 11 s (18 k-points) to 21 s (36 k-points) on 16 vCPUs (AMD EPYC), summing to 2.4 min.", "r²SCAN DFPT permittivity and Born charges with their ground state (5 atoms, 288 k-points, further k-points of its own for the field's response): 13 s on 16 vCPUs (AMD EPYC).", "phono3py and FourPhonon, phonon Boltzmann transport with three-phonon scattering and randomly sampled four-phonon processes, after a fit of force constants to given forces (5 atoms, 2,601 three-phonon q-points): 2.9 min on 16 vCPUs (AMD EPYC).", "Together these used 4.5 vCPU-hours."]}}